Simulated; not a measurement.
{"formula": "FeCo5Zn2B2", "space_group": "P4/mbm", "property": "Mössbauer parameters", "of": {"nucleus": "57Fe"}, "method": {"name": "r²SCAN", "program": "dft", "known_error": ""}, "notes": ["The parameters are for atoms at rest. Velocities are for the γ ray of 14.41 keV. The splitting has the sign of eQVzz, for the excited level's tabulated quadrupole moment Q of +160 mb (Stone, IAEA, INDC(NDS)-0833, 2021).", "The isomer shift is against α-iron, at room temperature, from the density at the nucleus by a straight line that is fitted to the measured shifts of 37 sites. A negative field opposes the moment. The field's orbital and dipolar parts are left out. It isn't given as a value for a metal that is under two thirds Fe or has a platinum metal, since in our tests it was 8 to 20 T too small in FeNi, FePt and FeRh, so a small one can even have the wrong sign.", "The gradients are those of the magnetic state, whose order, uneven filling of the orbitals or slight distortion can give a site a gradient or an asymmetry that the structure's symmetry forbids.", "Where the asymmetry is near 1, the signs and Vzz's axis say little.", "The remaining notes are on the crystal's structure and ground state.", "r²SCAN puts the magnetic metals Cr, Fe and Co too low in energy beside many of their compounds, so one that has been made can seem unstable, most of all where that element is among its competing phases.", "r²SCAN can give a metal moments that are too large, or that the real one lacks, and can choose the wrong order."], "caution": "The crystal's structure or ground state is in some doubt; see the notes after the results.", "structure": {"cell": {"a": 8.595, "c": 2.76}, "sites": [["Fe", "2a", 0, 0, 0], ["Co", "2c", 0, 0.5, 0.5], ["Co", "8j", 0.0692, 0.216, 0.5], ["Zn", "4g", 0.1771, 0.6771, 0], ["B", "4g", 0.3773, 0.8773, 0]], "relaxed_in": "r²SCAN", "starting_structure": "a calculated one from the Alexandria database"}, "values": {"sites": {"Fe": {"isomer_shift_mm_per_s": -0.22, "quadrupole_splitting_mm_per_s": -0.48, "Vzz_1e21_V_per_m2": -2.52, "asymmetry": 0.92, "Vzz_axis": "along c", "contact_hyperfine_field_T": null, "spin_moment_in_atomic_sphere_μB": 3.02}}}, "ground_state": {"method": "r²SCAN", "program": "dft", "energy_above_hull_meV_per_atom": 141, "magnetic_order": "antiferromagnetic"}, "notes_on_the_results": {"notes": ["At Fe the calculation gives a contact hyperfine field of −9.1 T.", "By Löwdin's projections, Fe's d orbitals hold 6.63 electrons, and dxy + dx²−y² − (dxz + dyz)/2 − dz² is 0.00, with z along the axis of Vzz. These counts move charge from anions to cations, so they compare only between sites with like neighbours, and to about 0.03 electron. A positive imbalance makes Vzz more positive, but uneven p orbitals, which aren't counted, often outweigh it.", "The remaining notes are on the crystal's structure and ground state.", "In its magnetic order, a distortion strains the crystal by up to 0.8% and shifts atoms by up to 0.10 Å, which is averaged out in the structure that is given."]}, "run_times": {"this_property": ["r²SCAN single point with electric field gradients, 2 runs (20 atoms, spin-polarised): 1.8 min (450 k-points) and 4.6 min (936 k-points) on 16 vCPUs (Intel Xeon).", "r²SCAN single point (20 atoms, 450 k-points, spin-polarised): 81 s on 16 vCPUs (AMD EPYC).", "Together these used 2.1 vCPU-hours."]}}